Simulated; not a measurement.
{"formula": "SrAg2PbCl8", "space_group": "P-1", "property": "orbital make-up of the electronic states", "method": {"name": "r²SCAN+rVV10, with Löwdin's projections of the states", "program": "our DFT code", "known_error": "In our tests on 61 crystals, our DFT code and VASP agreed within 0.05 eV on a centre and 1 point on a share nine times in ten, but another choice of orbitals often changes a share by 10 to 60% of itself, and typically moves a centre by 0.1 eV, or by 0.3 for an early metal's d and 0.7 for a metal's p."}, "notes": ["Our DFT code projects the states on free atoms' orbitals, made orthogonal by Löwdin's method, and our own script averages over energy, so counts and shares are approximate.", "A shell's centre is the mean energy of the middle 80% of its filled states, over all its element's atoms, and its marks are the means around their 10% and 90% points. Its count includes its share of the bonds, so a formally empty shell has one too.", "Energies are from the valence-band top, and states are counted down to −12 eV, or −17 for Pb 6s, Pb 6p and Cl 3p. A shell may have gaps between its marks, so its centre is a mean and needn't be a level. Weight in a distant band can pull a mark far out, and the centre too.", "The shares of the highest filled and the lowest empty state are means over any states that are degenerate with them. Those within 0.3 eV can differ, since a flatter band nearby can outweigh that state.", "The rest of the states lies in shells that aren't named, such as most elements' outer s, or in no orbital, as between the atoms. Most metals' empty p shells aren't projected on, so their neighbours' counts and shares take in part of that weight.", "The empty d shell of Sr is projected on for the shares, and not for the counts.", "The d shell of Sr is wide enough to take in part of the neighbours' states, so its weight in the filled states can be too high.", "These states are calculated without spin–orbit coupling, which would split Pb 6p.", "The remaining notes are on the crystal's structure and ground state.", "Without a U, the gap in r²SCAN+rVV10 of a compound with moments on an open d shell can be several times too narrow.", "r²SCAN+rVV10 can choose the wrong magnetic order, or give one to a crystal that really has none."], "caution": "The crystal's structure or ground state is in some doubt; see the notes after the results.", "values": {"filled_shells": {"Ag 4d": {"electrons_per_atom": 9.5, "centre_eV": -3.32, "lower_mark_eV": -4.7, "upper_mark_eV": -1.5}, "Pb 6s": {"electrons_per_atom": 2.0, "centre_eV": -6.34, "lower_mark_eV": -7.5, "upper_mark_eV": -1.0}, "Pb 6p": {"electrons_per_atom": 1.2, "centre_eV": null, "lower_mark_eV": null, "upper_mark_eV": -1.8}, "Cl 3p": {"electrons_per_atom": 5.5, "centre_eV": -2.27, "lower_mark_eV": -4.2, "upper_mark_eV": -1.0}}, "shares_within_0.3_eV_of_the_valence_band_top_percent": {"Cl 3p": 67, "Ag 4d": 28, "Sr 4d": 1, "Pb 6s": 1, "Pb 6p": 1, "the rest": 2}, "shares_within_0.3_eV_of_the_conduction_band_bottom_percent": {"Cl 3p": 62, "Ag 4d": 34, "Pb 6p": 1, "Sr 4d": 1, "the rest": 2}, "shares_of_the_highest_filled_state_percent": {"Cl 3p": 70, "Ag 4d": 27, "Pb 6p": 1, "the rest": 2}, "shares_of_the_lowest_empty_state_percent": {"Cl 3p": 60, "Ag 4d": 36, "Pb 6p": 1, "the rest": 3}}, "structure": {"cell": {"a": 6.754, "b": 4.933, "c": 9.841, "alpha": 86.67, "beta": 78.66, "gamma": 78.53}, "sites": [["Ag", "2i", 0.5006, 0.5004, 0.2502], ["Sr", "1a", 0, 0, 0], ["Pb", "1b", 0, 0, 0.5], ["Cl", "2i", 0.2648, 0.9349, 0.7165], ["Cl", "2i", 0.2662, 0.9357, 0.2167], ["Cl", "2i", 0.2656, 0.4329, 0.4673], ["Cl", "2i", 0.2643, 0.4338, 0.9676]], "relaxed_in": "r²SCAN+rVV10", "starting_structure": "a calculated one from the Alexandria database"}, "ground_state": {"method": "r²SCAN+rVV10", "program": "our DFT code", "energy_above_hull_meV_per_atom": 42, "magnetic_order": "antiferromagnetic"}, "notes_on_the_results": {"notes": ["Part of Pb 6p lies far down, among the s bands, which pull its lower mark down to −14.7 eV, and can pull its centre too, which comes out at −4.87 eV, so neither is given as a value.", "The remaining notes are on the crystal's structure and ground state.", "The crystal's relaxation moved far from the starting structure."]}, "run_times": {"this_property": ["Our DFT code, r²SCAN+rVV10 single point with density of states, 2 runs (12 atoms, 90 k-points, 648-point k-mesh for the density of states, spin-polarised): 5.2 to 5.4 min each on 16 vCPUs (Intel Xeon).", "Of these, the runs added for the analysis of the shells (methods run: r²SCAN+rVV10) used 86 vCPU-minutes.", "Of these, the runs added for the analysis of the band edges (methods run: r²SCAN+rVV10) used 83 vCPU-minutes.", "A calculation may also rest on runs that weren't added for it."]}}